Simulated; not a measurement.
{"formula": "Ca3Rh4Sn4", "space_group": "I-43m", "property": "electric field gradients and quadrupole couplings", "method": {"name": "r²SCAN", "program": "dft", "known_error": "In our tests on 74 crystals, 83 quadrupole couplings of various elements lay typically 10% from the measured ones, and within 25% four times in five, though small ones can be far off."}, "notes": ["The gradients are for atoms at rest. Vzz is the tensor's principal value of largest size. A coupling is the size of eQVzz/h, for the isotope's tabulated quadrupole moment Q (Stone, IAEA, INDC(NDS)-0833, 2021).", "Spin–orbit coupling is left out, which can move the gradients at and beside Sn. In our tests it moved some heavy elements' by next to nothing, and Bi's in Bi₂Se₃ by over half."], "caution": "Some of these results are doubtful; see the notes after them.", "structure": {"cell": {"a": 7.984}, "sites": [["Ca", "6b", 0, 0.5, 0.5], ["Rh", "8c", 0.1277, 0.1277, 0.1277], ["Sn", "8c", 0.3095, 0.3095, 0.3095]], "relaxed_in": "r²SCAN", "starting_structure": "a calculated one, made by putting other elements into a structure from the Materials Project or the Crystallography Open Database and relaxing it with the learned potential PET-OMat"}, "values": {"sites": {"Ca": {"Vzz_1e21_V_per_m2": -5.34, "asymmetry": 0.0, "Vzz_axis": "along ⟨100⟩", "isotope": "43Ca", "quadrupole_coupling_size_MHz": 5.27, "highest_NQR_line_MHz": 1.13}, "Rh": {"Vzz_1e21_V_per_m2": -2.71, "asymmetry": 0.0}, "Sn": {"Vzz_1e21_V_per_m2": -20.2, "asymmetry": 0.0}}}, "ground_state": {"method": "r²SCAN", "program": "dft", "energy_above_hull_meV_per_atom": 19, "magnetic_order": "none"}, "notes_on_the_results": {"notes": ["Among the atoms of Ca, Vzz lies along 3 different directions.", "At Rh and Sn, a coarser mesh of k-points may change the gradient by up to a quarter, or by 0.04 × 10²¹ V/m² where it is small."]}, "run_times": {"this_property": ["r²SCAN single point with electric field gradients, 2 runs (11 atoms): 14 s (7×7×7 k-mesh) and 25 s (9×9×9 k-mesh) on 4 vCPUs (AMD EPYC)."]}}